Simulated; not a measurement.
{"formula": "FeTe2", "space_group": "Pnnm", "property": "point defect", "of": {"defect": "F on Te's site"}, "method": {"name": "r²SCAN supercell at one k-point, searched from several starting structures in PBEsol, corrected for its size, and set against HSE06's band edges", "program": "VASP 6.6.1, with our DFT code for the band edges and the permittivity, our DFT code for the search for higher spins, and pydefect 0.10.1 for the correction", "known_error": "Twenty donors' levels were 0.15 eV from measured ones on average, but the seven deeper than 0.1 eV were 0.4 off and the worst 1.4; formation energies were 0.5 eV off for Schottky and Frenkel pairs, nearly all in halides, and a like calculation of neutral oxygen vacancies was 0.8 eV off."}, "notes": ["Charges from +1 to −3 were calculated, in a supercell of 48 atoms whose images lie 10.5 Å apart. There, at one mean-value k-point, away from Γ, VASP relaxed 23 defect structures with PBEsol, and then, with r²SCAN, the best at each charge that the defect held. A relaxation stops, often at its first step in the second functional, once it is predicted to gain under 4 meV more in the first or 8 meV in the second, and that gain is counted. One that runs out of steps may have up to 50 meV left. The size correction (after Kumagai and Oba) uses a static permittivity of 21 to 32 by axis.", "F₂ is taken as no richer than at 1000 K and 1 bar, and all else is at 0 K."], "caution": "The crystal's structure or ground state is in some doubt; see the notes after the results.", "structure": {"cell": {"a": 5.246, "b": 6.246, "c": 3.88}, "sites": [["Fe", "2a", 0, 0, 0], ["Te", "4g", 0.2241, 0.363, 0]], "relaxed_in": "r²SCAN", "starting_structure": "a calculated one from the Materials Project"}, "values": {"host_band_gap_eV": 1.09, "stable_charges": null, "transition_levels": [{"charges": "0/-2", "above_valence_band_eV": 0.58, "below_conduction_band_eV": 0.51}], "formation_energy_with_fermi_level_at_valence_band_top_eV": {"0": 2.57, "-1": 3.15, "-2": 3.72}, "formation_energy_with_fermi_level_in_mid_gap_eV": 2.57, "growth_for_these_energies": {"favours_the_defect": "most", "chemical_potentials_from_elements_at_0_K_eV": {"F": -3.42, "Te": 0.0}, "in_equilibrium_with": ["the phases into which the crystal would decompose, in its place", "elemental Te", "solid FeTe from the Materials Project", "solid FeF₂ from the Materials Project"]}, "unpaired_electrons": {"0": 3, "-2": 1}, "capture_of_a_carrier": {"charge_before": -2, "captures": "hole", "zero_phonon_line_eV": 0.57, "relaxation_energy_eV": 0.2, "mean_phonon_energy_meV": 23, "huang_rhys_factor": 8.4, "classical_barrier_to_nonradiative_capture_eV": 0.18, "emission_peak_if_radiative_eV": 0.37, "emission_width_at_300_K_eV": 0.24}}, "ground_state": {"method": "r²SCAN", "program": "our DFT code", "energy_above_hull_meV_per_atom": 25, "magnetic_order": "none"}, "notes_on_the_results": {"notes": ["Aligned by the mean electrostatic potential, HSE06's valence-band top lies 0.34 eV below r²SCAN's, and its conduction-band bottom 0.35 eV above r²SCAN's, whose gap is 0.40 eV with the supercell's settings. These values leave out spin–orbit coupling, which narrows the ground state's gap by 0.02 eV. Unless it is said below, a deep level stays put while those edges move, so its depth changes by that edge's shift.", "The level (0/−2) takes more than one electron at once, but there the charge −1 lies 0.01 eV higher, so near that a negative U isn't shown. It isn't known whether the defect can turn positive.", "At a charge of 0, with three unpaired electrons and 48% of the atoms' spin on one Fe, it has 1 Fe at 1.95 Å, where Te had 3 Fe at 2.56 Å and 1 Te at 2.91 Å (of which 2 Fe are now 2.98 Å away and 1 Te is now 3.17 Å away), and lies 0.6 Å off the site. At a charge of −2, with one unpaired electron and 67% of the atoms' spin on one Fe, it has 2 Fe at 2.10 to 2.26 Å, where Te had 3 Fe at 2.56 Å and 1 Te at 2.91 Å (of which 1 Fe is now 3.22 Å away and 1 Te is now 3.15 Å away), and lies 0.7 Å off the site.", "These energies put the crystal 25 meV per atom above its competing phases of other formulas, which is within the functional's error, so it is taken as level with them, which narrows the chemical potentials' range or fixes them.", "Where a closed shell's last filled and first empty orbitals lay close in energy and were at least partly localised, our DFT code relaxed it in r²SCAN both without spin and as a triplet. For the charge of −3, where they lay 0.37 eV apart, the triplet was then relaxed in VASP too, and there it lies 0.52 eV lower than the closed shell once the spread carriers have moved with the band edges (0.17 eV lower before), and so takes its place. The same test on that triplet gave a quintet, which was then relaxed in VASP too, and there it lies 0.06 eV higher than the triplet. So the spin at −3 is unsure in r²SCAN. No state with opposed spins and no net moment was sought.", "For the charge of −3 the higher spin is passed over only for how its spread carriers are counted. With the true, wider gap the defect might hold them otherwise than in r²SCAN, and that spin might then be the lower. So the energy at a charge of −3 turns on that, and isn't settled. That leaves the list of stable charges unsettled.", "At a charge of −2 the defect can capture a hole from the valence-band top, which frees 0.57 eV. The atoms then move, by 2.2 amu^½ Å in mass-weighted distance, and give 0.20 eV to phonons, so the emission peaks at 0.37 eV. By the forces that set off that motion, the phonons' mean energy is 23 meV, and so the Huang–Rhys factor is 8.4. That makes the band 0.16 eV wide at half its height in the cold, and 0.24 eV at 300 K. The two states' parabolas cross 0.18 eV up, which is the classical barrier to capture without light. Any error in HSE06's gap passes into these energies. This capture is at the level (−1/−2), 0.57 eV above the valence-band top and 0.52 eV below the conduction-band bottom. That isn't among the levels above, since the state at a charge of −1 seems to miss being stable by 0.01 eV (which isn't settled) where it comes nearest. In that state, with two unpaired electrons and 35% of the atoms' spin on one Fe, it has 2 Fe at 2.09 to 2.28 Å, where Te had 3 Fe at 2.56 Å and 1 Te at 2.91 Å (of which 1 Fe is now 3.23 Å away and 1 Te is now 3.22 Å away), and lies 0.6 Å off the site. Stiff modes rule the phonons' mean energy, so the Huang–Rhys factor is a lower bound. In our tests in GaN, this method's emission peaks were 0.15 to 0.9 eV too low.", "This method gives each carrier all of its band edge's move from r²SCAN to HSE06, or none of it, though a carrier may really take a part. Carriers that several atoms near the defect share are given none, which may leave the calculated state too low at a charge of +1. Carriers in a wide orbital are given all of it, which raises the calculated state by 0.4 eV at a charge of −3, and may be too much. So the energy at a charge of +1 or −3 turns on that, and isn't settled. That leaves the same results unsettled.", "These numbers aren't settled, and are only for information. The charges that came out stable are 0 and −2. With the Fermi level at the valence-band top, the formation energy came out at 2.80 eV at a charge of +1 and 4.98 eV at −3.", "Each charge's spin was chosen at a k-point that splits degenerate levels, and in PBEsol unless another came close there or a triplet was run as above, so a higher one may be the true one. Only the nearest neighbours are listed, so longer bonds may be left out. HSE06 may make the gap of a non-magnetic compound of Fe far too wide, as it does pyrite's by over 1 eV, so levels may lie nearer one edge or both than is given. The edges' error also passes into the formation energies of charged states, and of those with a shallow or localised carrier.", "The remaining notes are on the crystal's structure and ground state.", "In r²SCAN, a gap as narrow as this crystal's is often half the real one, or less."]}, "run_times": {"this_property": ["Our DFT code, r²SCAN single point (6 atoms, 72 k-points): 6 s on 4 vCPUs (AMD EPYC).", "Our DFT code, HSE06 single point with band energies (6 atoms, 175 k-points, bands at 8 k-points): 2.1 min on 16 vCPUs (AMD EPYC).", "Our DFT code, r²SCAN single point with band energies (6 atoms, 180 k-points, bands at 4 k-points): 8 s on 4 vCPUs (AMD EPYC).", "Our DFT code, r²SCAN DFPT Γ-point phonons, permittivity and Born charges with their ground state (6 atoms, 200 k-points, further k-points of its own for the field's response): 41 s on 16 vCPUs (AMD EPYC).", "pydefect, finite-size charge corrections, 28 runs: 2 to 5 s each on 4 vCPUs, summing to 68 s.", "Our DFT code, r²SCAN relaxation of a supercell's atoms, to compare its spins, 4 runs (48 atoms, 1 k-point): from 3.9 min (5 steps) to 37 min (spin-polarised, 9 steps) on 4 vCPUs (Intel Xeon), summing to 79 min.", "Its runs, timed or not, include those on the perfect crystal, and any on an element, but not those behind its hull of competing phases."]}}